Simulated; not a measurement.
{"formula": "CaIn2F8", "space_group": "C2/m", "property": "point defect", "of": {"defect": "interstitial H"}, "method": {"name": "DD-RSH-CAM supercell at one k-point, with the atoms held where r²SCAN left them after a search in PBEsol, and corrected for its size", "program": "VASP 6.6.1, with our DFT code for the band gap and the permittivities, and pydefect 0.10.1 for the correction"}, "notes": ["Charges from +1 to −1 were calculated, in a supercell of 88 atoms whose images lie 11.5 Å apart. There, at one mean-value k-point, away from Γ, VASP relaxed eleven defect structures with PBEsol, and then, with r²SCAN, the best at each charge that the defect held. A relaxation stops, often at its first step in the second functional, once it is predicted to gain under 4 meV more in the first or 8 meV in the second, and that gain is counted. One that runs out of steps may have up to 50 meV left. The size correction (after Kumagai and Oba) uses a static permittivity of 5.0 to 10.6 by axis.", "VASP then ran DD-RSH-CAM on four of the defect's structures and on the perfect cell, with the atoms held. Those are the states that were stable in r²SCAN or might become so, and the hybrid hasn't tested any other charge. The valence-band top is the perfect cell's highest level, moved by r²SCAN's step from its k-point to the true top, and the gap of 11.1 eV is DD-RSH-CAM's by our DFT code. DD-RSH-CAM's share of exact exchange falls from 100% at short range to 46% at long range, which is the inverse of the crystal's electronic permittivity, and is half way between at 0.3 Å.", "Only its likeliest places were calculated, so a lower one may have been missed. Only the nearest neighbours are listed, so longer bonds may be left out.", "In our tests on seven alkali halides, DD-RSH-CAM's gap was within 0.45 eV of the measured one in five, and 0.8 and 1.3 eV too wide in the two fluorides. So this gap may be too wide, and levels may lie nearer one edge or both than is given.", "The remaining notes are on the crystal's structure and ground state.", "The gap of a halide in r²SCAN is typically 25 to 35% too narrow, by our tests."], "caution": "Some of these results are doubtful; see the notes after them.", "structure": {"cell": {"a": 8.886, "b": 6.689, "c": 5.512, "beta": 103.21}, "sites": [["Ca", "2a", 0, 0, 0], ["In", "4i", 0.3192, 0, 0.5561], ["F", "4i", 0.1883, 0, 0.811], ["F", "4i", 0.438, 0, 0.2683], ["F", "8j", 0.1433, 0.1921, 0.3206]], "relaxed_in": "r²SCAN", "starting_structure": "a calculated one from the Alexandria database"}, "values": {"host_band_gap_eV": 11.08, "stable_charges": [1, -1], "transition_levels": [{"charges": "+1/-1", "above_valence_band_eV": 8.95, "below_conduction_band_eV": 2.13}]}, "ground_state": {"method": "r²SCAN", "program": "our DFT code", "energy_above_hull_meV_per_atom": 33, "magnetic_order": "none"}, "notes_on_the_results": {"notes": ["As the Fermi level rises through the gap, the defect's charge goes from +1 to −1. (+1/−1) lies 8.95 eV above the valence-band top and 2.13 eV below the conduction-band bottom. It takes more than one electron at once (negative U), and there the charge 0 lies 0.68 eV higher.", "Counting from the valence-band top, the study from r²SCAN's energies, in HSE06's gap of 6.9 eV, has (+1/0) at 5.40 eV; (0/−1) unsettled at 6.33 eV. That puts (+1/0) 1.50 eV below HSE06's conduction-band bottom. That study's energy at a charge of 0 isn't plain r²SCAN's, whose self-interaction tends to spread a carrier. The trapped electron's energy is taken from its orbital, as calculated in the same structure without that carrier.", "At a charge of +1, it has 2 F at 1.14 Å. At a charge of −1, it has 1 In at 1.70 Å, and one F atom has moved 1.1 Å away from it.", "At a charge of +1, DD-RSH-CAM leaves a force of 1.3 eV/Å, net of any in the perfect cell, on an atom, so that state might gain up to some tenths of an eV by relaxing. With self-interaction taken out, the study in r²SCAN traps an electron 1.50 eV from the conduction-band bottom, at a charge of 0. Methods can differ by half an eV or more on such a carrier, even on one structure."], "on_the_method": {"known_error": "This sort of defect wasn't checked systematically, but donors' levels deeper than 0.1 eV were 0.4 eV from measured ones on average, and anion vacancies' 0.2 eV."}}, "run_times": {"this_property": ["Our DFT code, r²SCAN DFPT permittivity and Born charges with their ground state (11 atoms, 60 k-points, further k-points of its own for the field's response): 11 s on 16 vCPUs (AMD EPYC).", "Our DFT code, RPA@r²SCAN dielectric matrix at one q-point with its ground state (11 atoms, 4 k-points, 665 empty bands, 150 eV screening cutoff): 16 s on 16 vCPUs (Intel Xeon).", "Our DFT code, DD-RSH-CAM single point (11 atoms, 36 k-points): 28 s on 16 vCPUs (Intel Xeon).", "Our DFT code, r²SCAN single point (11 atoms, 60 k-points): 13 s on 4 vCPUs (Intel Xeon).", "Our DFT code, HSE06 single point (11 atoms, 36 k-points): 15 s on 16 vCPUs (AMD EPYC).", "Our DFT code, r²SCAN single point with band energies (11 atoms, 147 k-points, bands at 4 k-points): 11 s on 4 vCPUs (Intel Xeon).", "Our DFT code, r²SCAN DFPT Γ-point phonons, permittivity and Born charges with their ground state (11 atoms, 60 k-points, further k-points of its own for the field's response): 20 s on 16 vCPUs (AMD EPYC).", "pydefect, finite-size charge corrections, 20 runs: 2 to 4 s each on 4 vCPUs, summing to 50 s.", "Its runs, timed or not, include those on the perfect crystal, and the semilocal search for the defect's structures."]}}